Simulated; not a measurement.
{"formula": "Lu2Ti2O7", "space_group": "C2/m", "property": "surface energy and band edges", "of": {"face": "(0 0 1)", "termination": "half a plane of O, with Ti at 0.52 Å beneath it as cut"}, "method": {"name": "r²SCAN on a slab, with HSE06 for the band edges that are marked so", "program": "dft", "known_error": "In our tests on ten faces, ionisation energies were on average 0.4 eV off in HSE06 and 0.8 in r²SCAN, and up to 1.1 and 1.7 too low (MgO), and seven faces' affinities 0.3 and 0.4 eV off on average, and up to 0.9 and 1.2; the surface energy is untested."}, "notes": ["The band edges are the crystal's own, and leave out the face's states in the gap.", "The cut leaves half of one plane on each side, and a face that ends in a whole plane can have very different values.", "The cut breaks 9.9 Ti–O (1.82 to 1.87 Å) bonds per nm², for the two new faces together.", "The slab is bare and stoichiometric. A learned potential (PET-OMat) chose its cut and starting positions, from which r²SCAN relaxed it, with its middle held. A reconstruction may have been missed.", "The remaining notes are on the crystal's structure and ground state.", "In a wide-gap oxide of Ti, V, Nb, Ta, Mo or W, the gap in r²SCAN is typically 0 to 15% below the measured edge of absorption, by our tests."], "caution": "Some of these results are doubtful; see the notes after them.", "values": {"surface_energy_J_per_m2": 1.48, "ionisation_energy_eV": 7.58, "electron_affinity_eV": 3.45, "ionisation_energy_hse06_eV": 8.47, "electron_affinity_hse06_eV": 2.92, "gap_at_face_eV": 2.02, "filled_surface_states_above_valence_top_eV": 0.94, "empty_surface_states_below_conduction_bottom_eV": 1.16, "tensile_surface_stress_averaged_over_directions_N_per_m": 0.0, "outer_atoms_move_out_from_slab_middle_A": {"O": 1.14}}, "structure": {"cell": {"a": 6.604, "b": 9.221, "c": 5.217, "beta": 100.91}, "sites": [["Lu", "4g", 0, 0.3115, 0], ["Ti", "4i", 0.2488, 0, 0.3995], ["O", "2c", 0, 0, 0.5], ["O", "4i", 0.4271, 0, 0.7246], ["O", "8j", 0.2315, 0.1658, 0.2053]], "relaxed_in": "r²SCAN", "starting_structure": "a calculated one from the Alexandria database", "slab": {"atoms": 66, "thickness_A": 15.4, "surface_cell": {"a": 6.6, "b": 9.22, "gamma": 90.0}}}, "ground_state": {"method": "r²SCAN", "program": "dft", "energy_above_hull_meV_per_atom": 21, "magnetic_order": "none"}, "notes_on_the_results": {"notes": ["Relaxing forms new Ti–O bonds of 1.74 Å in place of severed ones.", "It moves O atoms by up to 2.3 Å, so the values are of a face that has rearranged, and may no longer end as it was cut.", "The remaining notes are on the crystal's structure and ground state.", "The crystal lies 21 meV per atom above another structure of this formula, one built by analogy with a form of Tb₂Ti₂O₇, in space group P2_1."]}, "run_times": {"this_property": ["The learned potential PET-OMat, first guess at the structure, which DFT may not use (11 atoms): 11 s on 4 vCPUs (AMD EPYC).", "The learned potential PET-OMat, screening and relaxations of candidate slabs, 3 runs (at most 128 atoms): from 37 s (1 face) to 9.7 min (14 faces) on 16 vCPUs (AMD EPYC), summing to 12 min.", "r²SCAN relaxation in a fixed cell, 6 runs (cell with vacuum): from 13 s (22 atoms, 12 k-points, 5 steps) to 53 s (66 atoms, 6 k-points, 7 steps) on 16 vCPUs, summing to 3.0 min.", "r²SCAN single point, 5 runs (cell with vacuum): from 16 s (33 atoms, 16 k-points) to 37 s (66 atoms, 12 k-points) on 16 vCPUs, summing to 1.9 min.", "r²SCAN single point, 7 runs: from 11 s (11 atoms, 84 k-points) to 36 s (22 atoms, 16 k-points, cell with vacuum) on 4 vCPUs (AMD EPYC), summing to 2.7 min.", "r²SCAN single point with band energies, 3 runs (cell with vacuum): from 31 s (33 atoms, 16 k-points, bands at 38 k-points) to 66 s (55 atoms, 12 k-points, bands at 29 k-points) on 16 vCPUs (AMD EPYC), summing to 2.5 min.", "r²SCAN single point with band energies, 2 runs (11 atoms, bands at 1 k-point): 6 s (36 k-points) and 10 s (48 k-points) on 4 vCPUs (AMD EPYC).", "HSE06 single point with band energies (11 atoms, 36 k-points, bands at 7 k-points): 15 s on 16 vCPUs (AMD EPYC).", "HSE06 single point, 3 runs (cell with vacuum): from 33 s (22 atoms, 9 k-points) to 56 s (33 atoms, 6 k-points) on 16 vCPUs (AMD EPYC), summing to 2.2 min.", "Together these used 6.1 vCPU-hours.", "These runs were for 3 cuts of its faces together."]}}